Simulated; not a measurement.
{"formula": "AuOF", "space_group": "R-3", "property": "point defect", "of": {"defect": "Cl on F's site"}, "method": {"name": "DD-RSH-CAM supercell at one k-point, with the atoms held where r²SCAN left them after a search in PBEsol, and corrected for its size", "program": "VASP 6.6.1, with our DFT code for the band gap and the permittivities, and pydefect 0.10.1 for the correction"}, "notes": ["Charges from +2 to −2 were calculated, in a supercell of 72 atoms whose images lie 11.3 Å apart. There, at one mean-value k-point, away from Γ, VASP relaxed 14 defect structures with PBEsol, and then, with r²SCAN, the best at each charge that the defect held. A relaxation stops, often at its first step in the second functional, once it is predicted to gain under 4 meV more in the first or 8 meV in the second, and that gain is counted. One that runs out of steps may have up to 50 meV left. The size correction (after Kumagai and Oba) uses a static permittivity of 4.9 to 5.1 by axis.", "An electron that might trap itself beside it wasn't sought. Only the nearest neighbours are listed, so longer bonds may be left out.", "The remaining notes are on the crystal's structure and ground state.", "In our tests on compounds of Rh, Ir, Pd, Pt or Au with oxygen or a halogen, the gap in r²SCAN was typically 30 to 50% narrower than HSE06's, which may itself be too wide."], "caution": "Some of these results are doubtful; see the notes after them.", "structure": {"cell": {"a": 13.35, "c": 6.239}, "sites": [["Au", "18f", 0.0537, 0.4658, 0.1795], ["O", "18f", 0.0054, 0.5837, 0.1201], ["F", "18f", 0.0725, 0.2136, 0.7899]], "relaxed_in": "r²SCAN", "starting_structure": "a guess, made by putting other elements into another crystal's structure, and relaxing or resizing it with learned potentials"}, "values": {"host_band_gap_eV": 5.21, "stable_charges": [1, 0], "transition_levels": [{"charges": "+1/0", "above_valence_band_eV": 0.96, "below_conduction_band_eV": 4.24}]}, "ground_state": {"method": "r²SCAN", "program": "our DFT code", "energy_above_hull_meV_per_atom": 0, "magnetic_order": "none"}, "notes_on_the_results": {"notes": ["VASP then ran DD-RSH-CAM on two of the defect's structures and on the perfect cell, with the atoms held. Those are the states that were stable in r²SCAN or might become so, and the hybrid hasn't tested any other charge. The valence-band top is the perfect cell's highest level, moved by r²SCAN's step from its k-point to the true top, and the gap of 5.2 eV is DD-RSH-CAM's by our DFT code. These values leave out spin–orbit coupling, which narrows the ground state's gap by 0.03 eV. DD-RSH-CAM's share of exact exchange falls from 100% at short range to 25% at long range, which is the inverse of the crystal's electronic permittivity, and is half way between at 0.4 Å. Where a band edge is made of d levels whose shell isn't full, DD-RSH-CAM's gap can be far too wide: by 1 to 3 eV in the monoxides from MnO to NiO (Liu et al., 2020, J. Phys.: Condens. Matter 32, 015502). In our tests it is 0.7 eV too wide in TiO₂, whose shell is empty, and in LiCoO₂, whose cobalt has no moment, it is 6.5 eV where HSE06 gives 4.2.", "As the Fermi level rises through the gap, the defect's charge goes from +1 to 0. (+1/0) lies 0.96 eV above the valence-band top and 4.24 eV below the conduction-band bottom. No negative state was found to be stable in the gap.", "Counting from the valence-band top, the study from r²SCAN's energies, in HSE06's gap of 3.2 eV, has (+1/0) at 0.28 eV. That puts (+1/0) 2.94 eV below HSE06's conduction-band bottom. That study's energy at a charge of +1 isn't plain r²SCAN's, whose self-interaction tends to spread a carrier. The trapped hole's energy is taken from its orbital, as calculated in the same structure without that carrier.", "At a charge of 0, it has 1 Au at 2.25 Å, where F had 1 Au at 1.92 Å, and lies 0.5 Å off the site. At a charge of +1, with one unpaired electron and 68% of the atoms' spin on one Cl, it has 1 Au at 2.23 Å, where F had 1 Au at 1.92 Å, and lies 0.6 Å off the site.", "At a charge of +1, DD-RSH-CAM leaves a force of 1.6 eV/Å, net of any in the perfect cell, on an atom, so that state might gain up to some tenths of an eV by relaxing."], "on_the_method": {"known_error": "This sort of defect wasn't checked systematically, but donors' levels deeper than 0.1 eV were 0.4 eV from measured ones on average, and anion vacancies' 0.2 eV."}}, "run_times": {"this_property": ["Our DFT code, r²SCAN DFPT permittivity and Born charges with their ground state (18 atoms, 54 k-points, further k-points of its own for the field's response): 25 s on 16 vCPUs (AMD EPYC).", "Our DFT code, RPA@r²SCAN dielectric matrix at one q-point with its ground state (18 atoms, 2 k-points, 1,339 empty bands, 150 eV screening cutoff): 31 s on 16 vCPUs (AMD EPYC).", "Our DFT code, DD-RSH-CAM single point (18 atoms, 32 k-points): 85 s on 16 vCPUs (AMD EPYC).", "Our DFT code, DD-RSH-CAM's screened stand-in single point with band energies (18 atoms, 32 k-points, bands at 2 k-points): 1.9 min on 16 vCPUs (AMD EPYC).", "Our DFT code, r²SCAN single point (18 atoms, 32 k-points): 9 s on 4 vCPUs (AMD EPYC).", "Our DFT code, HSE06 single point with band energies (18 atoms, 32 k-points, bands at 2 k-points): 71 s on 16 vCPUs (AMD EPYC).", "Our DFT code, r²SCAN single point with band energies (18 atoms, 80 k-points, bands at 4 k-points): 12 s on 4 vCPUs (AMD EPYC).", "Our DFT code, r²SCAN DFPT Γ-point phonons, permittivity and Born charges with their ground state (18 atoms, 54 k-points, further k-points of its own for the field's response): 44 s on 16 vCPUs (AMD EPYC).", "pydefect, finite-size charge corrections, 16 runs: 2 to 6 s each on 4 vCPUs (AMD EPYC), summing to 49 s.", "Its runs, timed or not, include those on the perfect crystal, and the semilocal search for the defect's structures."]}}